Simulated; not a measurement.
{"formula": "CeMn3Cr4O12", "space_group": "Im-3", "property": "effective masses", "method": {"name": "r²SCAN+U without spin–orbit coupling or phonons, as the bare bands' conductivity masses, averaged over each edge's carriers at 300 K", "program": "The DFT code and BoltzTraP2 26.3.1"}, "notes": ["The distance to the next band is the least at one k-point, among the states within 0.1 eV of the edge.", "A density-of-states mass is that of one band with both spins which would hold as many carriers.", "The moments are held in their order, which a real crystal may have lost at 300 K. Another order, even of nearly the same energy, can halve or double a heavy mass.", "These masses can depend strongly on the U, and with the same U two codes differed by a quarter in one of our tests. Real carriers in such a crystal may hop as small polarons, which are left out.", "The remaining notes are on the crystal's structure and ground state.", "In our tests on oxides, the gap in r²SCAN with a U missed measured ones by 0.5 eV on average, and was about as often too wide as too narrow.", "r²SCAN+U can choose the wrong magnetic order, or give one to a crystal that really has none."], "caution": "Some of these results are doubtful; see the notes after them.", "values": {"electron_mass_mₑ": 3.9, "electron_density_of_states_mass_mₑ": 7.4, "effective_density_of_conduction_states_at_300_K_per_cm3": 5e+20, "conduction_bottom_at": "Γ", "distance_to_the_next_conduction_band_of_its_spin_eV": 0.0, "distance_to_the_conduction_bottom_of_the_other_spin_eV": 0.94, "hole_mass_mₑ": 20, "hole_density_of_states_mass_mₑ": 7.4, "effective_density_of_valence_states_at_300_K_per_cm3": 5e+20, "valence_top_at": "Γ", "distance_to_the_next_valence_band_of_its_spin_eV": 2.49, "distance_to_the_valence_top_of_the_other_spin_eV": 0.95}, "structure": {"cell": {"a": 7.411}, "sites": [["Ce", "2a", 0, 0, 0], ["Mn", "6b", 0, 0.5, 0.5], ["Cr", "8c", 0.25, 0.25, 0.25], ["O", "24g", 0, 0.1762, 0.3083]], "relaxed_in": "r²SCAN+U (U = 1 eV on Ce, 1.7 eV on Mn and 1 eV on Cr)", "starting_structure": "a calculated one from the Open Quantum Materials Database"}, "ground_state": {"method": "r²SCAN+U", "program": "dft", "energy_above_hull_meV_per_atom": 13, "magnetic_order": "ferrimagnetic"}, "notes_on_the_results": {"notes": ["Three bands of one spin meet at the conduction bottom.", "The gap of these bands, 0.53 eV, is well under HSE06's, 2.30, but HSE06 can overstate the gaps of such compounds, so either may be the nearer.", "The real crystal may be a metal, without these band edges.", "The conduction band may be cerium's 4f, which r²SCAN misplaces."], "on_the_method": {"known_error": "We have no test on magnets or on bands as narrow as its electrons' and holes', whose masses depend strongly on the functional and the U, and whose real carriers often hop as small polarons."}}, "run_times": {"this_property": ["r²SCAN+U single point with band energies, 5 runs (20 atoms, 8×8×8 k-mesh, spin-polarised): from 49 s (bands at 23 k-points) to 69 s (bands at 320 k-points) on 16 vCPUs (AMD EPYC), summing to 4.8 min.", "BoltzTraP2, band interpolation and Boltzmann transport (20 atoms, 4 bands, 277 irreducible k-points): 4 s on 4 vCPUs (AMD EPYC).", "Together these used 77 vCPU-minutes."]}}